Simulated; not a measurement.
{"formula": "La2Au4GaGe3", "space_group": "P-4m2", "property": "relaxed structure and formation energy", "method": {"name": "r²SCAN", "program": "our DFT code", "known_error": "On alloys and other crystals with few anions or none in our tests, it missed measured formation enthalpies by 0.05 eV per atom and volumes by 1.5% on average. Its competing phases and elements may have used any of our builds. Put on one zero, their energies agreed within 0.13 meV per atom in nine of ten, but about one magnetic run in fifty ended in another state."}, "notes": ["A learned potential took the relaxation's first steps, and DFT finished it. No distortion of lower symmetry was looked for, except any that an order of spins or orbitals brings, so the crystal may be unstable against one.", "The values with spin–orbit coupling rest on a further run, with no atom moved. All the others leave it out. In our tests on six compounds, our DFT code and VASP differed by 0.01 eV per atom on average in the coupling's effect on the formation energy.", "The hull is built from a list of measured and predicted phases of these elements, in the same method. Most of those were relaxed by a learned potential and then loosely by DFT, which in a few left the potential's cell as it was.", "In our tests the cohesive energies of 22 transition metals missed by 0.4 eV per atom on average, and a compound carries its elements' errors in proportion.", "The states at the Fermi level are averaged over about 0.1 eV.", "A label such as Au1 counts that element's sites, in the structure's order.", "The formation energy is relative to double hcp La, fcc Au, α-Ga and diamond Ge.", "Our list of phases has no other structure of this formula, so none was compared."], "structure": {"cell": {"a": 4.446, "c": 10.588}, "sites": [["La", "2g", 0, 0.5, 0.2456], ["Au", "1a", 0, 0, 0], ["Au", "1b", 0.5, 0.5, 0], ["Au", "2g", 0, 0.5, 0.6284], ["Ga", "1c", 0.5, 0.5, 0.5], ["Ge", "1d", 0, 0, 0.5], ["Ge", "2g", 0, 0.5, 0.8659]], "relaxed_in": "r²SCAN", "before_relaxation": {"source": "a calculated one from the Alexandria database", "space_group": "P-4m2", "cell": {"a": 4.48, "c": 10.696}, "sites": [["La", "2g", 0, 0.5, 0.2449], ["Au", "1a", 0, 0, 0], ["Au", "1b", 0.5, 0.5, 0], ["Au", "2g", 0, 0.5, 0.6299], ["Ga", "1c", 0.5, 0.5, 0.5], ["Ge", "1d", 0, 0, 0.5], ["Ge", "2g", 0, 0.5, 0.8661]]}}, "values": {"formation_energy_eV_per_atom": -0.689, "energy_above_hull_meV_per_atom": 0, "cohesive_energy_eV_per_atom": 4.29, "band_gap_eV": 0.0, "states_at_fermi_level_per_eV_per_atom": 0.37, "unenhanced_sommerfeld_coefficient_mJ_per_K2_per_mol_of_atoms": 0.88, "density_g_per_cm3": 10.74, "volume_Å3_per_atom": 20.93, "magnetic_order": "none", "formation_energy_with_spin_orbit_eV_per_atom": -0.712, "band_gap_with_spin_orbit_eV": 0.0, "states_at_fermi_level_with_spin_orbit_per_eV_per_atom": 0.37, "dimensions_of_bonding": 3, "is_polar": false, "nearest_neighbours_Å": {"Au–Ge": 2.51, "Au–Ga": 2.61, "La–Ge": 3.36}, "neighbours": {"La": "6 Ge (4 at 3.36 and 2 at 3.49 Å), 8 Au at 3.42 Å and 2 Ga at 3.49 Å [1 more Ge at 4.02 Å]", "Au1 and Au2": "4 Ge at 2.64 Å, 4 Au at 3.14 Å and 4 La at 3.42 Å", "Au3": "3 Ge (1 at 2.51 and 2 at 2.61 Å), 2 Ga at 2.61 Å and 4 La at 3.42 Å", "Ga": "4 Au at 2.61 Å, 4 Ge at 3.14 Å and 4 La at 3.49 Å", "Ge1": "4 Au at 2.61 Å, 4 Ga at 3.14 Å and 4 La at 3.49 Å", "Ge2": "5 Au (1 at 2.51 and 4 at 2.64 Å) and 4 La at 3.36 Å [1 more La at 4.02 Å]"}, "lowest_mixture_of_other_formulas": [{"formula": "LaAu2Ge2", "space_group": "I4/mmm", "share_of_atoms": 0.5, "formation_energy_eV_per_atom": -0.643, "structure_is_by_analogy": true}, {"formula": "LaAu2GaGe", "space_group": "P4/nmm", "share_of_atoms": 0.5, "formation_energy_eV_per_atom": -0.732, "structure_is_from": "OQMD"}], "energy_above_that_mixture_meV_per_atom": -1}, "notes_on_the_results": {"notes": ["The relaxed crystal is itself among the listed phases, one from Alexandria.", "No lower state came from starting with parallel or opposed spins."]}, "run_times": {"relaxation_and_ground_state": ["The learned potential PET-MAD, first guess at the structure, which DFT may not use (10 atoms): 17 s on 4 vCPUs (AMD EPYC).", "Our DFT code, r²SCAN single point, 9 runs: from 13 s (10 atoms, 144 k-points, light settings) to 48 s (20 atoms, 72 k-points, spin-polarised, light settings) on 4 vCPUs (AMD EPYC), summing to 3.7 min.", "Our DFT code, r²SCAN single point, 2 runs (20 atoms, 72 k-points, spin-polarised, light settings): 21 to 22 s each on 16 vCPUs (AMD EPYC).", "Our DFT code, r²SCAN relaxation, 2 runs (10 atoms): 12 s (196 k-points, 6 steps) and 22 s (432 k-points, 5 steps) on 16 vCPUs.", "Our DFT code, r²SCAN single point with band energies (10 atoms, 256 k-points, bands at 121 k-points): 13 s on 16 vCPUs (AMD EPYC).", "Our DFT code, r²SCAN single point with density of states (10 atoms, 147 k-points, 1,176-point k-mesh for the density of states): 12 s on 16 vCPUs (AMD EPYC).", "Our DFT code, r²SCAN+SOC single point with density of states (10 atoms, 147 k-points, 1,176-point k-mesh for the density of states): 41 s on 16 vCPUs (AMD EPYC).", "Together these used 54 vCPU-minutes."]}}